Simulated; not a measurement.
{"what": "the S 2p, As 3d and Ga 2p XPS lines at a defect", "defect": "a dangling bond on As, backed by one As, one Ga and one In", "passivant": "S in place of the As", "place": "0.9 Å into the In₀.₅Ga₀.₅As from interface 1, the upper As-terminated (001) face of In₀.₅Ga₀.₅As under Al₂O₃", "stack": "Al₂O₃ on As-terminated In₀.₅Ga₀.₅As(001)", "series": ["XPS lines: one dangling bond's passivants (at H105, a dangling bond on As, backed by one As, one Ga and one In) in a stack of Al₂O₃ on As-terminated In₀.₅Ga₀.₅As(001), by the passivant"], "model": "The clean cell has 247 atoms and is 11.8 × 11.7 Å in the plane. It repeats 20 Å of In₀.₅Ga₀.₅As and 12 Å of amorphous Al₂O₃, with no vacuum. The cell is a periodic stack of 20 Å of In₀.₅Ga₀.₅As(001), at its own r²SCAN lattice in the plane, and 12 Å of amorphous Al₂O₃, of about 3.2 g/cm³. The alloy is ordered, with In and Ga in alternate planes that are normal to the interface. The channel's two faces have 13 As–Al and 4 As–H bonds, and 4 As–As between their own atoms. The film has just enough oxygen to close every shell. The learned potentials NEP89 and PET-MAD melted the film and cooled it over about 110 ps, with restraints that kept the faces' chosen bonds, the layers and a small dipole, and kept it from crystallising. It was chosen from several such quenches for a clean gap and a weak field in the channel, in r²SCAN. r²SCAN made and undid 12 defects in it, to let it settle, and relaxed its atoms and its period. A real interface has many local structures, and this is only one model. Its faces' As was allowed to bond to the film's metal but not to O, which sets a large dipole. Seven As atoms there are threefold. In HSE06 the film's bands, and probably its defects' levels with them, lie 1.7 eV lower against the channel than on a cation-terminated (001) face, and the barrier for electrons is 1.1 eV in place of 2.8. Measured barriers are nearer the latter.", "method": "XPS binding energies by ΔSCF in VASP 6.6.1, with plane waves to 420 eV and PAW potentials, in the screened hybrid HSE06, the meta-GGA r²SCAN and the GGA PBEsol, each self-consistent. A binding energy is the total energy with one core electron taken from one atom, less the ground state's, with the atoms held. The valence electrons relax about the hole. The hole is spherical and has no spin, and the other core electrons are frozen, so there are no multiplets, spin–orbit splittings, satellites or widths. The structures were relaxed beforehand in our DFT code's HSE06. The runs have the one k-point (¼, ¼, ¼). The electron leaves the cell, and the hole's periodic images are removed by this study's own solution of Komsa and Pasquarello's model, with the layers' calculated optical permittivities. That leaves a lone hole at its nearest interface, with the thick layer on each side going on for ever, and with any layer of under 8.5 Å between them as it is. No layer has free carriers. The defect has the lowest form that a search found near its site, from starts that were built by rule or proposed by learned potentials. It's named as it was built, and its bonds show what it became. Only a few of the added and near atoms have a hole. Most near ones were picked for a bond to an added atom or for the largest change of their potential in our DFT code, so they aren't typical. Each charge has the spin that a search for lower electronic states found in our DFT code, and keeps it with the hole. Of the charges that stayed at the defect, those given are up to three that HSE06 has lowest as the Fermi level crosses the gap of In₀.₅Ga₀.₅As, with the one at its top, and the neutral one of a bare O vacancy. None under −4 was tried, and those over +4 only for some impurities and added protons. The defect's own images are removed by that model too, with static permittivities, and its cell is lined up with the clean stack at the far atoms. The PAW files are Al_GW, As_GW, Ga_d, H, In_d, O and S_GW. VASP's warning from BRMIX comes once, as a charged cell's run starts from neutral atoms' densities, and is harmless there. Where mixing didn't settle, a run went on by direct minimisation, and any error from FEXCP is that first try's.", "known_errors": "Against measurements, this study's HSE06 values (r²SCAN's at metals) were off on average by 0.32 eV (28.4%) in 55 shifts of atoms at interfaces or defects (with the right sign in 50 of the 51 of 0.3 eV or more), 0.33 eV (12.1%) in 16 shifts between layers (with the right sign in 16 of the 16 of 0.3 eV or more) and 0.42 eV (42% of a typical shift of 1 eV) in 38 lines counted from another element's or from a metal's Fermi level. Our marks are 25% with nine right signs in ten for each of the first two groups, and 0.5 eV for the third. By those, the first misses. Without GeO₂'s values, whose miss led us to change Ge's PAW file, the first group was 0.29 eV (26.6%) off, and the first misses. 49 more measured values have no calculated one. A measured peak's assignment to a bonding is itself often inferred, and some were measured on another shell, as Ga's and Ge's 3d. Of the shifts in the first two groups, As's 2 were 0.53 eV (54%) off; Ga's 6 were 0.39 eV (55%) off, too small. As a test of the frozen core, HSE06's shifts between gas molecules were set against all-electron ΔSCF in PySCF: S 2p was, on average over 2 shifts, 0.52 eV (7%) too large; As 3d was, in one shift, 0.16 eV (4%) too large; Ga 2p was, on average over 2 shifts, 0.08 eV (5%) too large. In r²SCAN, a cell of twice the area moved six shifts in three clean stacks by up to 0.04 eV (4% of a shift of 1 eV), and a 4 × 4 mesh of k-points by up to 0.01. A shift between two layers includes this model's interface dipole. Its error can only be judged from the band offsets, which have the functional's own error too. In our DFT code's HSE06 its barrier for holes from In₀.₅Ga₀.₅As into amorphous Al₂O₃, as a mean over its interfaces, is 1.17 eV (44%) over one laboratory's measurement. Over this study's defects the size checks average 0.02, 0.03 and 0.07 eV at charges 0, ±1 and ±2 (about 9, 3 and 6% of the initial-state changes), though far-reaching forms have none. At ±3 and ±4, where few have one, the correction for the defect's images averages 0.4 eV (25%). No higher charge has one, so those are the least sure. ", "notes": ["With the defect in charge −2, 6 bonds beyond the defect's own atoms have formed or broken, so the changes include a rearrangement of the stack."], "conventions": "A shift is positive where the binding energy is higher, and counts from a layer's mean line in the clean stack: As 3d and Ga 2p from that of the In₀.₅Ga₀.₅As. A mean line is that of the layer's regular inner atoms, with their mean initial state and the mean screening of up to three of them. A shift's initial-state part is that of the core's Kohn–Sham level in the ground state, and its final-state part is the rest, which comes from how the hole is screened. Each binding energy is calculated as a difference from the same line in a gas, and put on an absolute scale by the measured S 2p₃/₂ at 170.2 eV in H₂S (as given in Jolly, Lawrence Berkeley Laboratory report LBL-2565, 1974). A shift uses no measured value. The valence edge of In₀.₅Ga₀.₅As is its bulk's, at the layer's middle in the clean stack, in each functional's own bands, and a crystal's includes spin–orbit coupling. Its distance from this cell's last filled level is our DFT code's, with r²SCAN's for PBEsol. A measurement from the Fermi level is higher by that level's height over the edge. An IAO charge is an atom's charge in our DFT code's intrinsic atomic orbitals, in HSE06, without the hole. Atoms keep their numbers in the clean stack. A depth counts from the plane that divides two layers, which an interface's own atoms can lie on either side of. Interface 1 is the upper As-terminated (001) face of In₀.₅Ga₀.₅As under Al₂O₃. Interface 2 is the lower As-terminated (001) face of In₀.₅Ga₀.₅As under Al₂O₃. Added atoms follow the last. A change is an atom's binding energy with the defect, less its own in the clean stack. Places in Å count from the defect's centre, with z across the layers.", "mean_lines_of_the_clean_stack": [{"line": "Ga 2p", "layer": "In₀.₅Ga₀.₅As", "inner_atoms": 16, "of_which_a_hole_counts_in_the_mean": 1, "shift_eV": "the zero", "Ga 2p binding energy from the valence edge of In₀.₅Ga₀.₅As, less that of gaseous GaCl₃ from the vacuum, eV": {"HSE06": -9.56, "r²SCAN": -9.34, "PBEsol": -9.07}, "standard_deviation_of_their_initial_state_shifts_in_PBEsol_eV": 0.04, "slope_of_the_layer's_initial_state_shifts_along_z_in_PBEsol_eV_per_nm": 0.02, "part of the line that is screening by the other layers, in the continuum model, eV": 0.02}, {"line": "As 3d", "layer": "In₀.₅Ga₀.₅As", "inner_atoms": 40, "of_which_a_hole_counts_in_the_mean": 1, "shift_eV": "the zero", "As 3d binding energy from the valence edge of In₀.₅Ga₀.₅As, less that of gaseous AsH₃ from the vacuum, eV": {"HSE06": -8.48, "r²SCAN": -8.38, "PBEsol": -8.05}, "standard_deviation_of_their_initial_state_shifts_in_PBEsol_eV": 0.08, "slope_of_the_layer's_initial_state_shifts_along_z_in_PBEsol_eV_per_nm": 0.02, "part of the line that is screening by the other layers, in the continuum model, eV": 0.02}], "the_same_atoms_in_the_clean_stack": [{"atom": "As104", "place": "0.9 Å into the In₀.₅Ga₀.₅As from interface 1", "bonds_angstrom": {"As99": 2.487, "Ga96": 2.55, "In89": 2.67}, "bond_angles_degrees": [93, 102, 108], "iao_charge": -0.13, "As 3d shift, eV": {"HSE06": 0.14, "r²SCAN": 0.12, "PBEsol": 0.09}, "parts_of_PBEsol's_shift_eV": {"initial_state": 0.07, "final_state": 0.02}}, {"atom": "Ga92", "place": "2.6 Å into the In₀.₅Ga₀.₅As from interface 1", "bonds_angstrom": {"As83": 2.466, "As84": 2.488, "As100": 2.53, "As99": 2.587}, "iao_charge": 0.08, "Ga 2p shift, eV": {"HSE06": 0.06, "r²SCAN": 0.04, "PBEsol": 0.02}, "parts_of_PBEsol's_shift_eV": {"initial_state": -0.01, "final_state": 0.03}}], "with_the_defect": [{"charge": "0", "net_spin_moment_mu_B": 0, "Fermi levels at which our DFT code's HSE06 has it lowest of the charges that stayed at the defect, in eV over the valence edge of In₀.₅Ga₀.₅As where that layer comes nearest, in a gap of 0.52 eV": [0.0], "place": "1.3 Å into the In₀.₅Ga₀.₅As from interface 1", "new_bonds_angstrom": {"In91–S248": 2.54, "Ga92–S248": 2.52, "As104–S248": 2.39}, "atoms_with_a_hole": [{"atom": "S248", "which": "added", "place": "1.3 Å into the In₀.₅Ga₀.₅As from interface 1", "bonds_angstrom": {"As104": 2.386, "Ga92": 2.515, "In91": 2.543}, "bond_angles_degrees": [103, 113, 119], "iao_charge": -0.27, "S 2p₃/₂ binding energy from the valence edge of In₀.₅Ga₀.₅As, eV": {"HSE06": 161.45, "r²SCAN": 161.62, "PBEsol": 161.84}}, {"atom": "As104", "which": "bonded to the added S", "place": "0.9 Å into the In₀.₅Ga₀.₅As from interface 1", "bonds_angstrom": {"S248": 2.386, "Ga96": 2.603, "In89": 2.687}, "bond_angles_degrees": [97, 99, 111], "iao_charge": 0.0, "As 3d shift, eV": {"r²SCAN": 0.48}, "parts_of_PBEsol's_shift_eV": {"final_state": 0.0}, "change_eV": {"HSE06": 0.38, "r²SCAN": 0.35, "PBEsol": 0.3}, "parts_of_PBEsol's_change_eV": {"initial_state": 0.32, "final_state": -0.02}}, {"atom": "Ga92", "which": "bonded to the added S", "place": "2.6 Å into the In₀.₅Ga₀.₅As from interface 1", "bonds_angstrom": {"As83": 2.45, "As84": 2.486, "S248": 2.515, "As100": 2.567}, "iao_charge": 0.16, "Ga 2p shift, eV": {"HSE06": 0.19, "r²SCAN": 0.15, "PBEsol": 0.11}, "parts_of_PBEsol's_shift_eV": {"initial_state": 0.03, "final_state": 0.08}, "change_eV": {"HSE06": 0.13, "r²SCAN": 0.11, "PBEsol": 0.09}, "parts_of_PBEsol's_change_eV": {"initial_state": 0.03, "final_state": 0.06}}], "near_atoms_angstrom": {"S248": [0.0, 0.0, 0.0], "As104": [-1.86, 1.45, 0.36], "Ga92": [1.97, 0.87, -1.3], "In91": [-1.07, -2.03, -1.09], "As83": [0.62, 2.31, -2.75], "In89": [-0.85, 3.57, -0.95], "As88": [-2.67, -0.76, -2.7], "O153": [0.63, -3.26, 2.17], "Ga96": [-3.83, 0.87, -1.24], "As100": [3.84, 1.65, 0.28], "As84": [3.21, -0.82, -2.62], "Al200": [1.35, -2.07, 3.45], "In75": [-0.98, 0.73, -4.07], "O170": [1.86, -0.4, 3.83], "As102": [-2.61, -3.37, 0.65], "O229": [-1.54, 4.02], "As81": [0.6, -3.64, -2.41]}, "PBEsol's initial-state changes of the near atoms' lines, with no hole, eV": {"As104 3d": 0.32, "Ga92 2p": 0.03, "In91 3d": 0.06, "As83 3d": 0.01, "In89 3d": 0.02, "As88 3d": 0.0, "O153 1s": -0.04, "Ga96 2p": 0.0, "As100 3d": -0.01, "As84 3d": 0.01, "Al200 2p": -0.02, "In75 3d": -0.01, "O170 1s": -0.07, "As102 3d": 0.0, "O229 1s": -0.04, "As81 3d": 0.02}}, {"charge": "−2", "net_spin_moment_mu_B": 0, "place": "1.0 Å into the In₀.₅Ga₀.₅As from interface 1", "new_bonds_angstrom": {"In91–S248": 2.46, "Ga92–S248": 2.28, "As104–Al225": 2.57, "O139–Al158": 2.13, "Al155–O247": 1.85, "Al166–O209": 2.03}, "broken_bonds_angstrom": {"Al155–O164": 3.31, "Al184–O214": 2.6}, "atoms_with_a_hole": [{"atom": "S248", "which": "added", "place": "1.0 Å into the In₀.₅Ga₀.₅As from interface 1", "bonds_angstrom": {"Ga92": 2.278, "In91": 2.456}, "bond_angles_degrees": [110], "iao_charge": -0.44, "S 2p₃/₂ binding energy from the valence edge of In₀.₅Ga₀.₅As, eV": {"HSE06": 160.0, "r²SCAN": 160.22, "PBEsol": 160.57}}, {"atom": "As104", "which": "4.2 Å from the defect's centre", "place": "0.6 Å into the In₀.₅Ga₀.₅As from interface 1", "bonds_angstrom": {"Ga96": 2.409, "Al225": 2.565, "In89": 2.69}, "bond_angles_degrees": [101, 112, 121], "iao_charge": -0.35, "As 3d shift, eV": {"HSE06": -1.05, "r²SCAN": -1.02, "PBEsol": -0.91}, "parts_of_PBEsol's_shift_eV": {"initial_state": -0.97, "final_state": 0.06}, "change_eV": {"HSE06": -1.19, "r²SCAN": -1.14, "PBEsol": -1.0}, "parts_of_PBEsol's_change_eV": {"initial_state": -1.04, "final_state": 0.04}}, {"atom": "Ga92", "which": "bonded to the added S", "place": "2.5 Å into the In₀.₅Ga₀.₅As from interface 1", "bonds_angstrom": {"S248": 2.278, "As84": 2.486, "As83": 2.509, "As100": 2.539}, "iao_charge": 0.17, "Ga 2p shift, eV": {"HSE06": -0.54, "PBEsol": -0.47}, "parts_of_PBEsol's_shift_eV": {"initial_state": -0.6, "final_state": 0.13}, "change_eV": {"HSE06": -0.6, "r²SCAN": -0.56, "PBEsol": -0.48}, "parts_of_PBEsol's_change_eV": {"initial_state": -0.6, "final_state": 0.12}}], "near_atoms_angstrom": {"S248": [0.0, 0.0, 0.0], "Ga92": [1.24, 1.21, -1.48], "In91": [-1.69, -1.3, -1.21], "O153": [-0.06, -2.71, 1.89], "Al200": [0.65, -1.51, 3.11], "O170": [1.17, 0.16, 3.52], "As100": [3.06, 2.17, 0.01], "As84": [2.48, -0.3, -3.01], "As83": [-0.24, 2.73, -2.82], "O229": [-1.08, -0.96, 3.69], "Al135": [1.52, -3.43, 1.53], "As81": [-0.24, -3.08, -2.71], "As104": [-3.48, 2.28, 0.35], "O128": [2.33, -2.24, 2.66], "As102": [-3.32, -2.78, 0.34], "Al162": [-1.65, -3.52, 1.99], "As88": [-3.45, -0.12, -2.81]}, "PBEsol's initial-state changes of the near atoms' lines, with no hole, eV": {"Ga92 2p": -0.6, "In91 3d": -0.42, "O153 1s": -0.56, "Al200 2p": -0.36, "O170 1s": -0.47, "As100 3d": -0.45, "As84 3d": -0.46, "As83 3d": -0.27, "O229 1s": -0.42, "Al135 2p": -0.5, "As81 3d": -0.41, "As104 3d": -1.04, "O128 1s": -0.45, "Al162 2p": -0.47, "As88 3d": -0.26}}], "agreement_of_the_functionals_on_the_changes": {"margin": 0.1, "all methods": {"on_each_atom's_sign": {"agree": 3, "disagree": 0, "too_close_to_tell": 1}, "on_each_pair's_order": {"agree": 6, "disagree": 0}}, "r²SCAN against HSE06": {"on_each_atom's_sign": {"agree": 4, "disagree": 0}, "on_each_pair's_order": {"agree": 6, "disagree": 0}, "mean_difference": 0.01, "mean_absolute_difference_as_percent_of_the_mean_size": 6.1, "mean_absolute_difference_in_changes_between_atoms_as_percent_of_their_mean_size": 5.5}, "PBEsol against HSE06": {"on_each_atom's_sign": {"agree": 3, "disagree": 0, "too_close_to_tell": 1}, "on_each_pair's_order": {"agree": 6, "disagree": 0}, "mean_difference": 0.0475, "mean_absolute_difference_as_percent_of_the_mean_size": 18.7, "mean_absolute_difference_in_changes_between_atoms_as_percent_of_their_mean_size": 17.8}}, "median minutes for one hole on 32 CPUs, with each functional starting from the last one's orbitals": {"PBEsol": 4.6, "r²SCAN": 6.5, "HSE06": 34.9}, "run_times": ["single points of the ground state in VASP, in PBEsol, then r²SCAN, then HSE06, 3 runs (246 to 247 atoms): 2,842 to 4,898 s each on 32 vCPUs (AMD EPYC, Intel Xeon).", "single points with a core hole in VASP, in PBEsol, then r²SCAN, then HSE06, 10 runs (246 to 247 atoms): 2,098 to 3,514 s each on 32 vCPUs (AMD EPYC, Intel Xeon)."]}